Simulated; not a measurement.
{"formula": "ScOCl", "space_group": "Pmmn", "property": "phonon spectrum", "method": {"name": "harmonic phonons by finite displacements in r²SCAN+rVV10", "program": "The DFT code for the forces and phonopy 4.13 for the interpolation, with our own scripts for the force constants and sums", "known_error": "In our tests of r²SCAN on insulators without moments, the highest optical frequency at Γ, without any longitudinal shift, was typically 1.3% from the measured one (91 crystals) and the entropy at 298 K 1.2% (62), with nine in ten within about 6 and 4%, but one soft polar mode was 30% too low."}, "notes": ["The force constants are from frozen waves at 18 distinct wavevectors, on a superlattice that is at least 13 Å across.", "The LO–TO splitting is from Born charges and ε∞ found by perturbation theory with r²SCAN.", "The optical frequencies at Γ are without the shift of the longitudinal modes.", "The sums over the modes are given whether or not the crystal survives to each temperature, and leave out anharmonicity and thermal expansion.", "An instability between the calculated wavevectors could be missed, as could a weak one to a uniform strain.", "The Debye temperature is that of a Debye spectrum with the same mean frequency, and can lie far from the usual one, which rests on the sound waves.", "The dispersion's lines are in the reciprocal axes of the conventional cell, and run from Γ up to the wave that doubles the primitive cell. A point with * is interpolated, which is least sure for the lowest branches, and can make a real mode imaginary. At ζ = 0 the longitudinal modes have their shift for that direction.", "Wavevectors q are in the reciprocal axes of the conventional cell.", "The remaining notes are on the crystal's structure and ground state.", "The gap in r²SCAN+rVV10 is typically 20 to 30% too narrow, by our tests."], "values": {"has_imaginary_modes": false, "highest_frequency_cm-1": 677, "optical_frequencies_at_gamma_cm-1": [79, 80, 146, 207, 207, 249, 258, 322, 340, 362, 423, 437, 480, 538, 594], "highest_longitudinal_frequency_at_gamma_cm-1": 672, "frequencies_at_zone_boundary_cm-1": {"q = (0, 0, 1/2)": [29, 31, 44, 61, 90, 139, 197, 211, 248, 258, 340, 343, 362, 422, 437, 480, 594, 608], "q = (1/2, 0, 0)": [56, 56, 153, 153, 206, 206, 233, 233, 268, 268, 346, 346, 411, 411, 510, 510, 517, 517], "q = (1/2, 0, 1/2)": [56, 56, 152, 152, 206, 206, 228, 228, 272, 272, 346, 346, 411, 411, 511, 511, 517, 517], "q = (0, 1/2, 1/2)": [78, 78, 126, 126, 137, 137, 234, 234, 298, 298, 367, 367, 415, 415, 428, 428, 659, 659], "q = (1/2, 1/2, 1/2)": [85, 85, 188, 188, 213, 213, 271, 271, 278, 278, 358, 358, 363, 363, 423, 423, 649, 649], "q = (1/2, 1/2, 0)": [86, 86, 188, 188, 213, 213, 271, 271, 275, 275, 358, 358, 363, 363, 426, 426, 649, 649], "q = (0, 1/2, 0)": [89, 89, 126, 126, 131, 131, 234, 234, 299, 299, 367, 367, 415, 415, 428, 428, 659, 659]}, "dispersion_cm-1": {"(ζ, 0, 0)": {"ζ = 0": [0, 0, 0, 79, 80, 146, 207, 229, 249, 258, 322, 362, 423, 437, 480, 538, 552, 594], "ζ = 1/8*": [31, 47, 76, 87, 90, 168, 195, 247, 254, 260, 321, 360, 407, 443, 481, 522, 553, 588], "ζ = 1/4": [57, 70, 76, 131, 155, 190, 206, 245, 268, 273, 335, 338, 391, 459, 480, 488, 547, 572], "ζ = 3/8*": [55, 61, 120, 167, 174, 220, 227, 229, 264, 289, 312, 357, 397, 439, 485, 494, 531, 547], "ζ = 1/2": [56, 56, 153, 153, 206, 206, 233, 233, 268, 268, 346, 346, 411, 411, 510, 510, 517, 517]}, "(0, ζ, 0)": {"ζ = 0": [0, 0, 0, 79, 87, 146, 207, 207, 249, 258, 322, 340, 362, 423, 480, 538, 594, 672], "ζ = 1/8*": [22, 47, 57, 83, 116, 145, 209, 211, 248, 272, 326, 346, 363, 415, 475, 510, 614, 675], "ζ = 1/4": [53, 75, 85, 92, 142, 153, 216, 239, 245, 293, 346, 363, 367, 403, 462, 468, 636, 677], "ζ = 3/8*": [81, 85, 106, 110, 135, 150, 225, 241, 279, 301, 367, 367, 387, 410, 440, 441, 648, 670], "ζ = 1/2": [89, 89, 126, 126, 131, 131, 234, 234, 299, 299, 367, 367, 415, 415, 428, 428, 659, 659]}, "(0, 0, ζ)": {"ζ = 0": [0, 0, 0, 79, 80, 146, 207, 207, 249, 258, 339, 340, 362, 423, 437, 480, 594, 608], "ζ = 1/8*": [10, 11, 16, 74, 84, 145, 206, 208, 249, 258, 339, 340, 362, 423, 437, 480, 594, 608], "ζ = 1/4*": [19, 21, 30, 68, 87, 143, 202, 209, 248, 258, 340, 341, 362, 422, 437, 480, 594, 608], "ζ = 3/8*": [26, 28, 40, 63, 89, 140, 198, 211, 248, 258, 340, 342, 362, 422, 437, 480, 594, 608], "ζ = 1/2": [29, 31, 44, 61, 90, 139, 197, 211, 248, 258, 340, 343, 362, 422, 437, 480, 594, 608]}}, "density_of_states": {"bin_width_cm-1": 40, "percent_of_modes": [1, 8, 8, 7, 8, 8, 10, 6, 8, 12, 7, 4, 2, 1, 2, 3, 5]}, "mean_frequency_cm-1": 301, "mean_frequency_by_element_cm-1": {"Sc": 280, "O": 448, "Cl": 175}, "debye_temperature_of_the_mean_frequency_K": 578, "widest_gap_cm-1": 0, "zero_point_energy_meV_per_atom": 56.0, "vibrational_free_energy_meV_per_atom": {"50 K": 56, "100 K": 54, "200 K": 42, "298 K": 23, "600 K": -75, "1000 K": -262}, "vibrational_entropy_J_per_K_mol_atoms": {"50 K": 2.0, "100 K": 6.3, "200 K": 15.4, "298 K": 22.9, "600 K": 38.5, "1000 K": 50.8}, "isochoric_heat_capacity_J_per_K_mol_atoms": {"50 K": 3.8, "100 K": 9.2, "200 K": 16.9, "298 K": 20.4, "600 K": 23.6, "1000 K": 24.4}, "isochoric_specific_heat_at_298_K_J_per_g_K": 0.636, "mean_on_site_force_constant_N_per_m": {"Sc": 247, "O": 208, "Cl": 83}, "rms_displacement_along_one_axis_at_298_K_Å": {"Sc": 0.083, "O": 0.087, "Cl": 0.139}, "rms_displacement_along_one_axis_at_0_K_Å": {"Sc": 0.042, "O": 0.054, "Cl": 0.062}, "rms_displacement_by_axis_at_298_K_Å": {"Sc": {"a": 0.071, "b": 0.071, "c": 0.103}, "O": {"a": 0.076, "b": 0.069, "c": 0.111}, "Cl": {"a": 0.094, "b": 0.195, "c": 0.103}}}, "structure": {"origin_choice": 2, "cell": {"a": 3.46, "b": 3.941, "c": 8.097}, "sites": [["Sc", "2a", 0.25, 0.25, 0.1162], ["O", "2b", 0.25, 0.75, 0.0384], ["Cl", "2b", 0.25, 0.75, 0.6606]], "relaxed_in": "r²SCAN+rVV10", "starting_structure": "a calculated one from the Materials Cloud three-dimensional crystals database, as copied in the data set Massive Atomic Diversity"}, "ground_state": {"method": "r²SCAN+rVV10", "program": "dft", "energy_above_hull_meV_per_atom": 18, "magnetic_order": "none"}, "notes_on_the_results": {"notes": ["The zone's boundary is listed only where a wave doubles the cell. The softest mode there has 58% of its kinetic energy on Sc, 21% on Cl and 21% on O, and moves the atoms mostly along b.", "The spectrum has no gap wider than 6 cm⁻¹.", "The remaining notes are on the crystal's structure and ground state.", "The crystal lies 18 meV per atom above another structure of this formula, one built by analogy with a form of YOCl, in space group R-3m."]}, "run_times": {"this_property": ["r²SCAN+rVV10 single point, 28 runs: from 6 s (6 atoms, 128 k-points) to 25 s (12 atoms, 64 k-points) on 4 vCPUs (AMD EPYC), summing to 8.7 min.", "r²SCAN+rVV10 single point, 36 runs (24 atoms, 32 k-points): 9 to 18 s each on 16 vCPUs (AMD EPYC), summing to 8.1 min.", "r²SCAN DFPT permittivity and Born charges with their ground state (6 atoms, 80 k-points, further k-points of its own for the field's response): 16 s on 4 vCPUs (AMD EPYC).", "phonopy, phonon spectrum and thermal properties from given force constants (6 atoms): 2 s on 4 vCPUs (AMD EPYC).", "phonopy, phonon density of states from given force constants (6 atoms): 2 s on 4 vCPUs (AMD EPYC).", "phonopy, phonon dispersion from given force constants (6 atoms): 2 s on 4 vCPUs (AMD EPYC).", "Together these used 2.8 vCPU-hours."]}}